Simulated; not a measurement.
{"formula": "Rh4Zn2GaSi", "space_group": "P4/mmm", "property": "optical response and colour of a metal", "method": {"name": "r²SCAN", "program": "dft", "known_error": "In our tests on 21 metals, its reflectance near 633 nm missed the measured one by 4 percentage points in the median, but by 19 to 28 in copper, TiN and AuAl₂, and in an earlier test by 38 in VN."}, "notes": ["The spectrum is that of independent particles, without local fields or spin–orbit coupling. The free electrons' damping isn't calculated, but taken as 0.1 eV. The transitions between bands are smeared by 0.1 eV, and their lifetimes, which would smooth peaks and dips, are left out.", "A reflectance is a flat surface's at normal incidence, and the colour is that of its mirror reflection in daylight. They and ε are means over polarisations. The film is free-standing and has that mean ε, and the sunlight is AM1.5G. The sphere is far smaller than the wavelength, and a value for a range is a mean over photon energy.", "The lowest plasmon is taken as the first energy at which ε₁ rises through zero with an ε₂ under 2, or under 5 if that zero is sharp. The strongest peak of energy loss can lie far higher. Over 8 eV ε₁ often grazes zero, so the plasmon can be many eV wide, and another zero could have counted. Its energy hasn't been tested against measurement."], "values": {"unscreened_plasma_energy_of_free_electrons_eV": 4.88, "polarisation_of_plasmon_and_onset": "none, as they are those of the mean ε", "lowest_plasmon_eV": 19.92, "interband_onset_eV": null, "reflectance_percent": {"450 nm": 50, "550 nm": 49, "633 nm": 49, "650 nm": 49}, "permittivity_at_633_nm": {"ε1": 4.0, "ε2": 18}, "interband_ε2": {"0.5 eV": 13, "0.75 eV": 14, "1 eV": 17, "1.25 eV": 22, "1.5 eV": 21, "2 eV": 18, "3 eV": 12, "5 eV": 4.4}, "colour_CIELAB": {"L*": 76, "a*": 0, "b*": 0, "C*": 0}, "sunlight_absorbed_by_an_opaque_piece_percent": 47, "daylight_through_a_10_nm_film_percent": 25, "width_of_hyperbolic_range_eV": 0.0, "absorption_of_a_small_sphere_in_water_um2_per_um3": {"400 to 700 nm": 15, "700 to 1350 nm": 6.1}, "mean_interband_ε2_from_800_to_2500_nm": 18}, "structure": {"cell": {"a": 4.189, "c": 5.948}, "sites": [["Rh", "4i", 0, 0.5, 0.2422], ["Zn", "1a", 0, 0, 0], ["Zn", "1d", 0.5, 0.5, 0.5], ["Ga", "1b", 0, 0, 0.5], ["Si", "1c", 0.5, 0.5, 0]], "relaxed_in": "r²SCAN", "starting_structure": "a calculated one from the Open Quantum Materials Database"}, "ground_state": {"method": "r²SCAN", "program": "dft", "energy_above_hull_meV_per_atom": 0, "magnetic_order": "none"}, "notes_on_the_results": {"notes": ["The mean ε₁ first rises through zero at 0.96 eV, but with an ε₂ of 19 that is too damped to count as a plasmon. The lowest zero that is sharp, or has little loss, is the plasmon at 19.92 eV.", "Up to 8 eV, the mean ε₂ of the transitions between bands has a local peak of 22 at 1.4 eV. It is already over 1 at 0.3 eV, the lowest energy that is looked at, so no onset is given. A clear window, in which it stays under 1 just above the plasmon, is looked for only where the plasmon lies under 5 eV.", "Between 0.5 and 5 eV, a small sphere of it in water absorbs with its most prominent peak at 4.62 eV, where its cross-section for each volume is 63 μm² per μm³ and ε is −0.09 + 5.7i. The sphere's plasmon needs ε₁ near −3.5 and a small ε₂.", "From 3.10 eV to 3.18 eV, ε₁ is negative for one polarisation and positive for another. But to count as hyperbolic it has to be larger in size than ε₂ in both, and no such range is 0.05 eV wide. Within that stretch it comes nearest at 3.13 eV, where ε is −0.09 + 12i across c and 0.08 + 11i along c."]}, "run_times": {"this_property": ["r²SCAN single point with independent-particle optics (8 atoms, 576 k-points, 54 empty bands): 11 min on 4 vCPUs (AMD EPYC)."]}}